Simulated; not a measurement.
{"formula": "RbCuNpSe3", "space_group": "Cmcm", "property": "effective masses", "method": {"name": "r²SCAN+rVV10 without spin–orbit coupling or phonons, as the bare bands' conductivity masses, averaged over each edge's carriers at 300 K", "program": "The DFT code and BoltzTraP2 26.3.1", "known_error": "We have no test on magnets or on bands as narrow as its electrons', whose masses depend strongly on the functional, and whose real carriers often hop as small polarons."}, "notes": ["A carrier's mass is the harmonic mean over directions.", "The distance to the next band is the least at one k-point, among the states within 0.1 eV of the edge.", "The moments are held in their order, which a real crystal may have lost at 300 K. Another order, even of nearly the same energy, can halve or double a heavy mass.", "In reality an actinide's 5f bands are much changed by spin–orbit coupling and by correlation, which are left out, so the figures for any edge that is made of them are only a rough guide.", "The remaining notes are on the crystal's structure and ground state.", "A partly filled 5f shell has several states in r²SCAN, and a calculation can end in one that is up to 0.1 eV per atom above the lowest, with another gap and another ranking of the magnetic orders.", "The ground state's moments on neptunium are the spins alone, without the orbital moments that spin–orbit coupling brings. The real moments on neptunium, and their order, may be quite different, or they may vanish.", "r²SCAN puts the filled 5f levels of neptunium too high and the empty ones too low, so the real gap may be much wider than r²SCAN's.", "r²SCAN+rVV10 can choose the wrong magnetic order, or give one to a crystal that really has none."], "caution": "Some of these results are doubtful; see the notes after them.", "structure": {"cell": {"a": 4.111, "b": 14.854, "c": 10.657}, "sites": [["Rb", "4c", 0, 0.2569, 0.25], ["Cu", "4c", 0, 0.5347, 0.25], ["Np", "4a", 0, 0, 0], ["Se", "4c", 0, 0.94, 0.25], ["Se", "8f", 0, 0.3756, 0.5605]], "relaxed_in": "r²SCAN+rVV10", "starting_structure": "a calculated one from the Open Quantum Materials Database"}, "values": {"electron_mass_mₑ": 4.7, "electron_masses_by_direction_mₑ": {"along c": 2.5, "along a": 4.8, "along b": 48}, "electron_density_of_states_mass_mₑ": 5.4, "effective_density_of_conduction_states_at_300_K_per_cm3": 3.2e+20, "distance_to_the_next_conduction_band_of_its_spin_eV": 0.01, "hole_mass_mₑ": 2.9, "hole_masses_by_direction_mₑ": {"along a": 1.8, "along c": 2.2, "along b": 39}, "hole_density_of_states_mass_mₑ": 4.5, "effective_density_of_valence_states_at_300_K_per_cm3": 2.4e+20, "distance_to_the_next_valence_band_of_its_spin_eV": 0.0}, "ground_state": {"method": "r²SCAN+rVV10", "program": "dft", "energy_above_hull_meV_per_atom": 0, "magnetic_order": "antiferromagnetic"}, "notes_on_the_results": {"notes": ["The gap of these bands, 0.95 eV, is well under HSE06's, 1.89, so their edges may be other states than the real ones, or have other shapes.", "The magnetic cell is twice as large as the crystal's primitive cell. That folds the bands, so the next band can be the same one, brought from another wavevector."]}, "run_times": {"this_property": ["r²SCAN+rVV10 single point with band energies, 9 runs (24 atoms, 60 k-points, spin-polarised): from 9.8 min (bands at 32 k-points) to 37 min (bands at 160 k-points) on 16 vCPUs (Intel Xeon), summing to 3.0 h.", "BoltzTraP2, band interpolation and Boltzmann transport (24 atoms, 32 bands, 519 irreducible k-points): 20 s on 4 vCPUs (Intel Xeon).", "Together these used 48 vCPU-hours."]}}